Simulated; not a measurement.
{"formula": "GaTe", "space_group": "P-6m2", "property": "Raman spectrum", "method": {"name": "harmonic modes at Γ, from force constants by displacements in r²SCAN+rVV10, and Born charges and Raman tensors by perturbation theory in r²SCAN, with Placzek's formula for a powder's areas at 532 nm and 300 K, off resonance", "program": "The DFT code, with our own scripts for the modes, their symmetries and their areas", "known_error": "In our tests on 40 insulators, half of 110 measured Raman lines were met within 1.4%, and nine in ten within 7%; the line of largest area was the one that is measured strongest in 8 of 10 crystals (whose spectra we took from memory), and no efficiency was set against a measured one."}, "notes": ["Strongest means of largest area. Widths aren't calculated, and a narrow line may stand taller.", "Only a few kinds of bond are examined in naming a mode's motion, so it may also stretch others.", "Polar modes are given at their transverse frequencies, with only the Raman area that is scattered within about 15 cm⁻¹ of those. Their longitudinal and oblique waves scatter at other frequencies, and are left out of the lines, the total and the shares.", "Stability away from Γ wasn't calculated.", "The values leave out spin–orbit coupling.", "The remaining notes are on the crystal's structure and ground state.", "Without spin–orbit coupling, a narrow gap in r²SCAN+rVV10 of a compound of Sb, Te, Hg or Tl can be too wide as well as too narrow."], "caution": "Some of these results are doubtful; see the notes after them.", "values": {"lines_allowed_by_symmetry": 11, "strongest_line_cm-1": 103, "strongest_line_percent_of_area": 93, "strongest_line_efficiency_1e-9_per_cm_per_sr": 10000, "total_efficiency_1e-9_per_cm_per_sr": 11000, "lines": [{"frequency_cm-1": 17, "symmetry": "E′", "area_percent_of_strongest": null, "kinetic_energy_and_motion": "Te 64%, Ga 36%"}, {"frequency_cm-1": 45, "symmetry": "E″", "area_percent_of_strongest": null, "kinetic_energy_and_motion": "Te 66%, Ga 34%"}, {"frequency_cm-1": 47, "symmetry": "E″", "area_percent_of_strongest": null, "kinetic_energy_and_motion": "Te 65%, Ga 35%"}, {"frequency_cm-1": 98, "symmetry": "A1′", "area_percent_of_strongest": "<1", "kinetic_energy_and_motion": "Te 94%"}, {"frequency_cm-1": 103, "symmetry": "A1′", "area_percent_of_strongest": 100, "kinetic_energy_and_motion": "Te 94%"}, {"frequency_cm-1": 175, "symmetry": "E″", "area_percent_of_strongest": "<1", "kinetic_energy_and_motion": "Ga 66%, Te 34%; stretches Ga–Te"}, {"frequency_cm-1": 176, "symmetry": "E″", "area_percent_of_strongest": 3, "kinetic_energy_and_motion": "Ga 65%, Te 35%; stretches Ga–Te"}, {"frequency_cm-1": 181, "symmetry": "E′", "area_percent_of_strongest": "<1", "kinetic_energy_and_motion": "Ga 65%, Te 35%; stretches Ga–Te"}, {"frequency_cm-1": 182, "symmetry": "E′", "area_percent_of_strongest": "<1", "kinetic_energy_and_motion": "Ga 64%, Te 36%; stretches Ga–Te"}, {"frequency_cm-1": 287, "symmetry": "A1′", "area_percent_of_strongest": 3, "kinetic_energy_and_motion": "Ga 94%"}, {"frequency_cm-1": 287, "symmetry": "A1′", "area_percent_of_strongest": "<1", "kinetic_energy_and_motion": "Ga 94%"}], "optical_modes_by_where_symmetry_allows_them": {"Raman": "4A1′ + 4E″", "infrared": "3A2″", "Raman and infrared": "3E′"}, "mean_electronic_permittivity": 8.55}, "measured": ["Measured on GaTe (C2/m): electronic permittivity 6.2."], "structure": {"cell": {"a": 4.071, "c": 16.916}, "sites": [["Ga", "2g", 0, 0, 0.0717], ["Ga", "2h", "1/3", "2/3", 0.4283], ["Te", "2g", 0, 0, 0.354], ["Te", "2i", "2/3", "1/3", 0.1461]], "relaxed_in": "r²SCAN+rVV10", "starting_structure": "a calculated one from the Alexandria database"}, "ground_state": {"method": "r²SCAN+rVV10", "program": "dft", "energy_above_hull_meV_per_atom": 0, "magnetic_order": "none"}, "notes_on_the_results": {"notes": ["Its lines under 50 cm⁻¹ aren't counted among the strongest, in the shares or in the efficiencies. They lie close to the laser's own line, and their areas go nearly as the inverse square of an unsure frequency. As calculated, and in percent of the strongest line above 50 cm⁻¹, those areas are 8 at 17, under 1 at 45 and 23 at 47 cm⁻¹.", "In the vibration at 103 cm⁻¹, with the largest move of an atom taken as 0.1 Å, the first-order changes of length include +0.06 to +0.07 Å for Ga–Ga (2.43 Å long) and +0.03 Å for Ga–Te (2.67 Å long).", "For the three strongest lines above 50 cm⁻¹, the sites with at least 15% of the kinetic energy are: Te1 (51%) and Te2 (43%) in the A1′ line at 103 cm⁻¹; Ga2 (57%) and Te1 (31%) in the E″ line at 176 cm⁻¹; Ga1 (56%) and Ga2 (38%) in the A1′ line at 287 cm⁻¹. An element's sites are numbered in the structure's order.", "With a least direct gap of only 1.10 eV in r²SCAN+rVV10, the Raman strengths are rough, and in our test a gap of 1.2 eV gave ZnO the wrong strongest line. They grow fast as a gap narrows, so any error in the gap shows in them, and a laser of 2.33 eV that is near the real gap, or above it, gives other strengths, by resonance.", "The lowest frequency is too near zero to tell whether the crystal would distort, since for such a vibration a real one under 20 cm⁻¹ can't be told from an imaginary one."]}, "run_times": {"this_property": ["r²SCAN+rVV10 finite-difference Γ-point phonons with their ground state (8 atoms, 128 k-points): 26 s on 16 vCPUs (AMD EPYC).", "r²SCAN DFPT permittivity and Born charges with their ground state (8 atoms, 128 k-points, 432-point k-mesh for the density and further k-points of its own for the field's response): 83 s on 16 vCPUs (Intel Xeon).", "r²SCAN DFPT Raman tensors and χ⁽²⁾ with their ground state (8 atoms, 72 k-points, 432-point k-mesh for the density and further k-points of its own for the field's response): 4.4 min on 16 vCPUs (AMD EPYC).", "Together these used 99 vCPU-minutes."]}}